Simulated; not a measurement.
{"formula": "MgZnO2", "space_group": "Pmc2_1", "property": "effective masses", "method": {"name": "r²SCAN without spin–orbit coupling or phonons, as the bare bands' conductivity masses, averaged over each edge's carriers at 300 K", "program": "The DFT code and BoltzTraP2 26.3.1", "known_error": "In our tests against HSE06 with spin–orbit coupling, r²SCAN's mean masses were 8% off for the electrons of 12 semiconductors and 13% off for the holes of nine, which were mostly too light."}, "notes": ["A carrier's mass is the harmonic mean over directions.", "The distance to the next band is the least at one k-point, among the states within 0.1 eV of the edge.", "The remaining notes are on the crystal's structure and ground state.", "The gap in r²SCAN is typically 20 to 30% too narrow, by our tests."], "values": {"electron_mass_mₑ": 0.31, "electron_masses_by_direction_mₑ": {"along a": 0.3, "along c": 0.31, "along b": 0.32}, "electron_density_of_states_mass_mₑ": 0.31, "effective_density_of_conduction_states_at_300_K_per_cm3": 4.2e+18, "conduction_bottom_at": "Γ", "distance_to_the_next_conduction_band_eV": 3.97, "hole_mass_mₑ": 2.8, "hole_masses_by_direction_mₑ": {"along a": 1.3, "along c": 4.6, "along b": 19}, "hole_density_of_states_mass_mₑ": 6.0, "effective_density_of_valence_states_at_300_K_per_cm3": 3.6e+20, "valence_top_at": "Γ", "distance_to_the_next_valence_band_eV": 0.01}, "structure": {"cell": {"a": 3.265, "b": 5.614, "c": 5.153}, "sites": [["Mg", "2a", 0, 0.1706, 0], ["Zn", "2b", 0.5, 0.3329, 0.5002], ["O", "2a", 0, 0.1638, 0.6163], ["O", "2b", 0.5, 0.3324, 0.1146]], "relaxed_in": "r²SCAN", "starting_structure": "an ordered model of a disordered alloy, made by putting other elements into a structure from the Materials Project or the Crystallography Open Database and relaxing it with the learned potential PET-OMat"}, "ground_state": {"method": "r²SCAN", "program": "dft", "energy_above_hull_meV_per_atom": 51, "magnetic_order": "none"}, "run_times": {"this_property": ["r²SCAN single point with band energies, 4 runs (8 atoms, 90 k-points): from 8 s (bands at 247 k-points) to 17 s (bands at 252 k-points) on 4 vCPUs (AMD EPYC), summing to 46 s.", "r²SCAN single point with band energies, 2 runs (8 atoms, 90 k-points, bands at 320 k-points): 4 to 9 s each on 16 vCPUs (AMD EPYC).", "BoltzTraP2, band interpolation and Boltzmann transport (8 atoms, 5 bands, 576 irreducible k-points): 6 s on 4 vCPUs (AMD EPYC).", "Together these used 6.9 vCPU-minutes."]}}